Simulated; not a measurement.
{"formula": "ZnGeAs2", "space_group": "I-42d", "property": "the gap and the moments in HISS, a hybrid with two range separations", "method": {"name": "a middle-range hybrid, starting from the crystal as relaxed in r²SCAN", "program": "dft", "run_in": "HISS", "in_general": "HISS has exact exchange only at middle range (Lucero et al., 2012). Spin–orbit coupling and zero-point motion are left out. Allowing for those, in our tests it usually beat HSE06 in main-group semiconductors above 1.5 eV (tetrahedral ones mostly within 0.3), copper and silver halides, and wide-gap ionic crystals, though there it stays too narrow. Narrower gaps were too wide, and transition-metal oxides' by up to 3 eV. The DFT code gives the levels and the moments, and our own scripts find the band edges among them.", "caveats": ["The authors of HISS fitted its three parameters partly to the band gaps of a small set of solids, and this crystal may have been among them."]}, "notes": ["The DFT code calculated the crystal as relaxed in r²SCAN, with no atom moved, in HISS, which has exact exchange only at middle range, on PBE: at most 36%, where two electrons are 0.8 Å apart, and none where they meet or are far apart."], "values": {"band_gap_by_HISS_in_eV": 1.39, "excess_of_the_least_direct_gap_over_the_band_gap_by_HISS_in_eV": 0}, "structure": {"cell": {"a": 5.672, "c": 11.203}, "sites": [["Zn", "4a", 0, 0, 0], ["Ge", "4b", 0, 0, 0.5], ["As", "8d", 0.2509, 0.25, 0.125]], "relaxed_in": "r²SCAN", "starting_structure": "a measured one from the Crystallography Open Database"}, "notes_on_the_results": {"notes": ["Band gap (HISS): 1.39 eV, direct, at Γ. r²SCAN's own gap is 0.60 eV, and direct."]}, "run_times": {"this_calculation": ["HISS single point with band energies (8 atoms, 75 k-points, bands at 2 k-points): 53 s on 16 vCPUs (Intel Xeon)."]}}